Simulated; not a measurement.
{"formula": "K2LiMnCl5", "space_group": "Cmc2_1", "property": "Bader charges", "method": {"name": "r²SCAN+U+rVV10 (U = 1.7 eV on Mn), with Bader's analysis of the density", "program": "our DFT code", "known_error": "In our tests on over 100 crystals, our DFT code's and VASP's mean charges of an element differed by 0.01 e in the median, and by about 0.3 e at most, in perchlorates, where our DFT code's match a calculation with all the electrons."}, "notes": ["Sites are numbered by element in the order of the structure's list, and are given only where an element's atoms differ by 0.05 e or more.", "A Bader charge is not an oxidation state: in a salt it's usually smaller, and in an alloy it also counts how the atoms share the space.", "Our own script averages the atoms' charges, and gives any maximum of the density on a bond between two like atoms of a non-metal or metalloid to those atoms.", "The remaining notes are on the crystal's structure and ground state.", "In our tests on five chlorides and bromides, the gap in r²SCAN with a U was up to 1.5 eV too narrow.", "r²SCAN+U+rVV10 can choose the wrong magnetic order, or give one to a crystal that really has none."], "structure": {"cell": {"a": 4.057, "b": 18.106, "c": 12.006}, "sites": [["K", "4a", 0, 0.1242, 0], ["K", "4a", 0, 0.1178, 0.3747], ["Li", "4a", 0, 0.2318, 0.669], ["Mn", "4a", 0, 0.4138, 0.2148], ["Cl", "4a", 0, 0.036, 0.634], ["Cl", "4a", 0, 0.3003, 0.326], ["Cl", "4a", 0, 0.3115, 0.0546], ["Cl", "4a", 0, 0.3553, 0.6846], ["Cl", "4a", 0, 0.4857, 0.3856]], "relaxed_in": "r²SCAN+U+rVV10 (U = 1.7 eV on Mn)", "starting_structure": "a calculated one from the Alexandria database"}, "values": {"mean_charges_e": {"K": 0.86, "Li": 0.91, "Mn": 1.42, "Cl": -0.81}, "charges_of_unlike_sites_e": {"Cl1": -0.75, "Cl2": -0.81, "Cl3": -0.85, "Cl4": -0.86, "Cl5": -0.78}, "mean_basin_volumes_Å3": {"K": 20.1, "Li": 4.0, "Mn": 12.7, "Cl": 32.7}}, "ground_state": {"method": "r²SCAN+U+rVV10", "program": "our DFT code", "energy_above_hull_meV_per_atom": 45, "magnetic_order": "antiferromagnetic"}, "run_times": {"this_property": ["Our DFT code, r²SCAN+U+rVV10 single point with Bader charges (36 atoms, 40 k-points, spin-polarised): 1.9 min on 16 vCPUs (Intel Xeon)."]}}